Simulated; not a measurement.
{"series": "on α-cristobalite SiO₂(101) with 4.9 single silanols per nm²: first SiHCl₃ binds at O–H and loses Cl as HCl; and in this step H₂O replaces the grafted group's Cl with OH, releasing HCl, with or without a helper, whose own adsorption counts in energies from the gas", "what_changes": "the helping molecule", "about": "These values are gathered from the members' own records, and the series may have further members that aren't given here. A pair of members is compared in the methods that have both. The methods disagree on it if two put it in opposite orders, each by more than any stated margin, and it's otherwise too close to tell if one is within that margin. Signs are counted likewise. A percentage is null where the mean size is within the margin. Agreement between methods doesn't show that they're right.", "quantities": [{"quantity": "the barrier from the lowest earlier minimum on the surface to the saddle, in eV", "methods_and_checks": ["Plane-wave PAW DFT on slabs in the DFT code, with no zero-point terms. A learned potential proposed the structures, r²SCAN+rVV10 converged them, and any other method is a single point on those. This sort of step missed our check against measurements. Against 4 measured apparent activation energies, of silanes with silica's OH and of water with Al–CH₃, with zero-point terms added, r²SCAN+rVV10 was off by 0.27 eV on average (31% of their mean size), and too low in 2. On the same structures the error was 0.26 eV (30%) in HSE06-D3(BJ), 0.28 eV (33%) in rev-vdW-DF2, 0.48 eV (56%) in RPBE. Of 5 differences over 0.3 eV between those cases, r²SCAN+rVV10 had the right sign in 3, and was off by 0.45 eV (55%) on average. One reference was measured in supercritical CO₂, and one is our slope through two measured rates. No barrier of a metal precursor, or on a nitride, was checked. As a rough test of energies, one molecule's ligand exchanges in r²SCAN+rVV10 released this share of a whole cycle's measured heat, which includes the film's condensation: 72% for Al₂O₃. RPBE has no dispersion term, so can put a state that dispersion binds, as it does a large adsorbed molecule, far too high. The methods' agreement is therefore also counted without it. A value “on a cluster” is a hybrid's on the slab, corrected to the named method on a cluster that is cut from it, and so isn't independent of that hybrid's."], "members": [{"member": "none", "r²SCAN+rVV10": 0.48, "CCSD(T) on a cluster": 0.5, "HSE06-D3(BJ)": 0.54, "rev-vdW-DF2": 0.52, "RPBE": 0.56, "ωB97M-V": 0.44}, {"member": "one H₂O from the gas, which passes the proton on", "note": "Its own record lists a doubt.", "r²SCAN+rVV10": 0.61, "CCSD(T) on a cluster": 0.73, "HSE06-D3(BJ)": 0.64, "rev-vdW-DF2": 0.62, "RPBE": 0.76, "ωB97M-V": 0.63}], "agreement": {"margin": 0.03, "all methods but CCSD(T) on a cluster and RPBE": {"on_each_member's_sign": {"agree": 2, "disagree": 0}, "on_each_pair's_order": {"agree": 1, "disagree": 0}}, "all methods": {"on_each_member's_sign": {"agree": 2, "disagree": 0}, "on_each_pair's_order": {"agree": 1, "disagree": 0}}, "HSE06-D3(BJ) against r²SCAN+rVV10": {"on_each_member's_sign": {"agree": 2, "disagree": 0}, "on_each_pair's_order": {"agree": 1, "disagree": 0}, "mean_difference": 0.045, "mean_absolute_difference_as_percent_of_the_mean_size": 8.3, "mean_absolute_difference_in_changes_between_members_as_percent_of_their_mean_size": 23.1}, "rev-vdW-DF2 against r²SCAN+rVV10": {"on_each_member's_sign": {"agree": 2, "disagree": 0}, "on_each_pair's_order": {"agree": 1, "disagree": 0}, "mean_difference": 0.025, "mean_absolute_difference_as_percent_of_the_mean_size": 4.6, "mean_absolute_difference_in_changes_between_members_as_percent_of_their_mean_size": 23.1}, "ωB97M-V against r²SCAN+rVV10": {"on_each_member's_sign": {"agree": 2, "disagree": 0}, "on_each_pair's_order": {"agree": 1, "disagree": 0}, "mean_difference": -0.01, "mean_absolute_difference_as_percent_of_the_mean_size": 5.5, "mean_absolute_difference_in_changes_between_members_as_percent_of_their_mean_size": 46.2}, "CCSD(T) on a cluster against r²SCAN+rVV10": {"on_each_member's_sign": {"agree": 2, "disagree": 0}, "on_each_pair's_order": {"agree": 1, "disagree": 0}, "mean_difference": 0.07, "mean_absolute_difference_as_percent_of_the_mean_size": 12.8, "mean_absolute_difference_in_changes_between_members_as_percent_of_their_mean_size": 76.9}, "RPBE against r²SCAN+rVV10": {"on_each_member's_sign": {"agree": 2, "disagree": 0}, "on_each_pair's_order": {"agree": 1, "disagree": 0}, "mean_difference": 0.115, "mean_absolute_difference_as_percent_of_the_mean_size": 21.1, "mean_absolute_difference_in_changes_between_members_as_percent_of_their_mean_size": 53.8}}}, {"quantity": "the largest rise on the whole way from the reactants to the products, any desorption included, in eV", "methods_and_checks": ["Plane-wave PAW DFT on slabs in the DFT code, with no zero-point terms. A learned potential proposed the structures, r²SCAN+rVV10 converged them, and any other method is a single point on those. This sort of step missed our check against measurements. Against 4 measured apparent activation energies, of silanes with silica's OH and of water with Al–CH₃, with zero-point terms added, r²SCAN+rVV10 was off by 0.27 eV on average (31% of their mean size), and too low in 2. On the same structures the error was 0.26 eV (30%) in HSE06-D3(BJ), 0.28 eV (33%) in rev-vdW-DF2, 0.48 eV (56%) in RPBE. Of 5 differences over 0.3 eV between those cases, r²SCAN+rVV10 had the right sign in 3, and was off by 0.45 eV (55%) on average. One reference was measured in supercritical CO₂, and one is our slope through two measured rates. No barrier of a metal precursor, or on a nitride, was checked. As a rough test of energies, one molecule's ligand exchanges in r²SCAN+rVV10 released this share of a whole cycle's measured heat, which includes the film's condensation: 72% for Al₂O₃. RPBE has no dispersion term, so can put a state that dispersion binds, as it does a large adsorbed molecule, far too high. The methods' agreement is therefore also counted without it. A value “on a cluster” is a hybrid's on the slab, corrected to the named method on a cluster that is cut from it, and so isn't independent of that hybrid's."], "members": [{"member": "none", "r²SCAN+rVV10": 0.48, "CCSD(T) on a cluster": 0.5, "HSE06-D3(BJ)": 0.54, "rev-vdW-DF2": 0.52, "RPBE": 0.56, "ωB97M-V": 0.44}, {"member": "one H₂O from the gas, which passes the proton on", "note": "Its own record lists a doubt.", "r²SCAN+rVV10": 1.0, "CCSD(T) on a cluster": 0.81, "HSE06-D3(BJ)": 0.96, "rev-vdW-DF2": 0.89, "RPBE": 0.76, "ωB97M-V": 0.87}], "agreement": {"margin": 0.03, "all methods but CCSD(T) on a cluster and RPBE": {"on_each_member's_sign": {"agree": 2, "disagree": 0}, "on_each_pair's_order": {"agree": 1, "disagree": 0}}, "all methods": {"on_each_member's_sign": {"agree": 2, "disagree": 0}, "on_each_pair's_order": {"agree": 1, "disagree": 0}}, "HSE06-D3(BJ) against r²SCAN+rVV10": {"on_each_member's_sign": {"agree": 2, "disagree": 0}, "on_each_pair's_order": {"agree": 1, "disagree": 0}, "mean_difference": 0.01, "mean_absolute_difference_as_percent_of_the_mean_size": 6.8, "mean_absolute_difference_in_changes_between_members_as_percent_of_their_mean_size": 19.2}, "rev-vdW-DF2 against r²SCAN+rVV10": {"on_each_member's_sign": {"agree": 2, "disagree": 0}, "on_each_pair's_order": {"agree": 1, "disagree": 0}, "mean_difference": -0.035, "mean_absolute_difference_as_percent_of_the_mean_size": 10.1, "mean_absolute_difference_in_changes_between_members_as_percent_of_their_mean_size": 28.8}, "ωB97M-V against r²SCAN+rVV10": {"on_each_member's_sign": {"agree": 2, "disagree": 0}, "on_each_pair's_order": {"agree": 1, "disagree": 0}, "mean_difference": -0.085, "mean_absolute_difference_as_percent_of_the_mean_size": 11.5, "mean_absolute_difference_in_changes_between_members_as_percent_of_their_mean_size": 17.3}, "CCSD(T) on a cluster against r²SCAN+rVV10": {"on_each_member's_sign": {"agree": 2, "disagree": 0}, "on_each_pair's_order": {"agree": 1, "disagree": 0}, "mean_difference": -0.085, "mean_absolute_difference_as_percent_of_the_mean_size": 14.2, "mean_absolute_difference_in_changes_between_members_as_percent_of_their_mean_size": 40.4}, "RPBE against r²SCAN+rVV10": {"on_each_member's_sign": {"agree": 2, "disagree": 0}, "on_each_pair's_order": {"agree": 1, "disagree": 0}, "mean_difference": -0.08, "mean_absolute_difference_as_percent_of_the_mean_size": 21.6, "mean_absolute_difference_in_changes_between_members_as_percent_of_their_mean_size": 61.5}}}, {"quantity": "the saddle's energy from the gas, in eV", "methods_and_checks": ["Plane-wave PAW DFT on slabs in the DFT code, with no zero-point terms. A learned potential proposed the structures, r²SCAN+rVV10 converged them, and any other method is a single point on those. This sort of step missed our check against measurements. Against 4 measured apparent activation energies, of silanes with silica's OH and of water with Al–CH₃, with zero-point terms added, r²SCAN+rVV10 was off by 0.27 eV on average (31% of their mean size), and too low in 2. On the same structures the error was 0.26 eV (30%) in HSE06-D3(BJ), 0.28 eV (33%) in rev-vdW-DF2, 0.48 eV (56%) in RPBE. Of 5 differences over 0.3 eV between those cases, r²SCAN+rVV10 had the right sign in 3, and was off by 0.45 eV (55%) on average. One reference was measured in supercritical CO₂, and one is our slope through two measured rates. No barrier of a metal precursor, or on a nitride, was checked. As a rough test of energies, one molecule's ligand exchanges in r²SCAN+rVV10 released this share of a whole cycle's measured heat, which includes the film's condensation: 72% for Al₂O₃. RPBE has no dispersion term, so can put a state that dispersion binds, as it does a large adsorbed molecule, far too high. The methods' agreement is therefore also counted without it. A value “on a cluster” is a hybrid's on the slab, corrected to the named method on a cluster that is cut from it, and so isn't independent of that hybrid's."], "members": [{"member": "none", "r²SCAN+rVV10": -0.19, "CCSD(T) on a cluster": -0.09, "HSE06-D3(BJ)": -0.12, "rev-vdW-DF2": -0.12, "RPBE": 0.2, "ωB97M-V": -0.15}, {"member": "one H₂O from the gas, which passes the proton on", "note": "Its own record lists a doubt.", "r²SCAN+rVV10": -0.75, "CCSD(T) on a cluster": -0.45, "HSE06-D3(BJ)": -0.61, "rev-vdW-DF2": -0.6, "RPBE": 0.28, "ωB97M-V": -0.58}], "agreement": {"margin": 0.03, "all methods but CCSD(T) on a cluster and RPBE": {"on_each_member's_sign": {"agree": 2, "disagree": 0}, "on_each_pair's_order": {"agree": 1, "disagree": 0}}, "all methods": {"on_each_member's_sign": {"agree": 0, "disagree": 2}, "on_each_pair's_order": {"agree": 0, "disagree": 1}}, "HSE06-D3(BJ) against r²SCAN+rVV10": {"on_each_member's_sign": {"agree": 2, "disagree": 0}, "on_each_pair's_order": {"agree": 1, "disagree": 0}, "mean_difference": 0.105, "mean_absolute_difference_as_percent_of_the_mean_size": 22.3, "mean_absolute_difference_in_changes_between_members_as_percent_of_their_mean_size": 12.5}, "rev-vdW-DF2 against r²SCAN+rVV10": {"on_each_member's_sign": {"agree": 2, "disagree": 0}, "on_each_pair's_order": {"agree": 1, "disagree": 0}, "mean_difference": 0.11, "mean_absolute_difference_as_percent_of_the_mean_size": 23.4, "mean_absolute_difference_in_changes_between_members_as_percent_of_their_mean_size": 14.3}, "ωB97M-V against r²SCAN+rVV10": {"on_each_member's_sign": {"agree": 2, "disagree": 0}, "on_each_pair's_order": {"agree": 1, "disagree": 0}, "mean_difference": 0.105, "mean_absolute_difference_as_percent_of_the_mean_size": 22.3, "mean_absolute_difference_in_changes_between_members_as_percent_of_their_mean_size": 23.2}, "CCSD(T) on a cluster against r²SCAN+rVV10": {"on_each_member's_sign": {"agree": 2, "disagree": 0}, "on_each_pair's_order": {"agree": 1, "disagree": 0}, "mean_difference": 0.2, "mean_absolute_difference_as_percent_of_the_mean_size": 42.6, "mean_absolute_difference_in_changes_between_members_as_percent_of_their_mean_size": 35.7}, "RPBE against r²SCAN+rVV10": {"on_each_member's_sign": {"agree": 0, "disagree": 2}, "on_each_pair's_order": {"agree": 0, "disagree": 1}, "mean_difference": 0.71, "mean_absolute_difference_as_percent_of_the_mean_size": 151.1, "mean_absolute_difference_in_changes_between_members_as_percent_of_their_mean_size": 114.3}}}, {"quantity": "the adsorption energy, in eV", "methods_and_checks": ["Plane-wave PAW DFT on slabs in the DFT code, with no zero-point terms. A learned potential proposed the structures, r²SCAN+rVV10 converged them, and any other method is a single point on those. This sort of step missed our check against measurements. Against 4 measured apparent activation energies, of silanes with silica's OH and of water with Al–CH₃, with zero-point terms added, r²SCAN+rVV10 was off by 0.27 eV on average (31% of their mean size), and too low in 2. On the same structures the error was 0.26 eV (30%) in HSE06-D3(BJ), 0.28 eV (33%) in rev-vdW-DF2, 0.48 eV (56%) in RPBE. Of 5 differences over 0.3 eV between those cases, r²SCAN+rVV10 had the right sign in 3, and was off by 0.45 eV (55%) on average. One reference was measured in supercritical CO₂, and one is our slope through two measured rates. No barrier of a metal precursor, or on a nitride, was checked. As a rough test of energies, one molecule's ligand exchanges in r²SCAN+rVV10 released this share of a whole cycle's measured heat, which includes the film's condensation: 72% for Al₂O₃. RPBE has no dispersion term, so can put a state that dispersion binds, as it does a large adsorbed molecule, far too high. The methods' agreement is therefore also counted without it. A value “on a cluster” is a hybrid's on the slab, corrected to the named method on a cluster that is cut from it, and so isn't independent of that hybrid's."], "members": [{"member": "none", "r²SCAN+rVV10": -0.67, "CCSD(T) on a cluster": -0.59, "HSE06-D3(BJ)": -0.67, "rev-vdW-DF2": -0.63, "RPBE": -0.36, "ωB97M-V": -0.59}, {"member": "one H₂O from the gas, which passes the proton on", "note": "Its own record lists a doubt.", "r²SCAN+rVV10": -1.37, "CCSD(T) on a cluster": -1.18, "HSE06-D3(BJ)": -1.25, "rev-vdW-DF2": -1.22, "RPBE": -0.49, "ωB97M-V": -1.21}], "agreement": {"margin": 0.03, "all methods but CCSD(T) on a cluster and RPBE": {"on_each_member's_sign": {"agree": 2, "disagree": 0}, "on_each_pair's_order": {"agree": 1, "disagree": 0}}, "all methods": {"on_each_member's_sign": {"agree": 2, "disagree": 0}, "on_each_pair's_order": {"agree": 1, "disagree": 0}}, "HSE06-D3(BJ) against r²SCAN+rVV10": {"on_each_member's_sign": {"agree": 2, "disagree": 0}, "on_each_pair's_order": {"agree": 1, "disagree": 0}, "mean_difference": 0.06, "mean_absolute_difference_as_percent_of_the_mean_size": 5.9, "mean_absolute_difference_in_changes_between_members_as_percent_of_their_mean_size": 17.1}, "rev-vdW-DF2 against r²SCAN+rVV10": {"on_each_member's_sign": {"agree": 2, "disagree": 0}, "on_each_pair's_order": {"agree": 1, "disagree": 0}, "mean_difference": 0.095, "mean_absolute_difference_as_percent_of_the_mean_size": 9.3, "mean_absolute_difference_in_changes_between_members_as_percent_of_their_mean_size": 15.7}, "ωB97M-V against r²SCAN+rVV10": {"on_each_member's_sign": {"agree": 2, "disagree": 0}, "on_each_pair's_order": {"agree": 1, "disagree": 0}, "mean_difference": 0.12, "mean_absolute_difference_as_percent_of_the_mean_size": 11.8, "mean_absolute_difference_in_changes_between_members_as_percent_of_their_mean_size": 11.4}, "CCSD(T) on a cluster against r²SCAN+rVV10": {"on_each_member's_sign": {"agree": 2, "disagree": 0}, "on_each_pair's_order": {"agree": 1, "disagree": 0}, "mean_difference": 0.135, "mean_absolute_difference_as_percent_of_the_mean_size": 13.2, "mean_absolute_difference_in_changes_between_members_as_percent_of_their_mean_size": 15.7}, "RPBE against r²SCAN+rVV10": {"on_each_member's_sign": {"agree": 2, "disagree": 0}, "on_each_pair's_order": {"agree": 1, "disagree": 0}, "mean_difference": 0.595, "mean_absolute_difference_as_percent_of_the_mean_size": 58.3, "mean_absolute_difference_in_changes_between_members_as_percent_of_their_mean_size": 81.4}}}, {"quantity": "the reaction energy, in eV", "methods_and_checks": ["Plane-wave PAW DFT on slabs in the DFT code, with no zero-point terms. A learned potential proposed the structures, r²SCAN+rVV10 converged them, and any other method is a single point on those. This sort of step missed our check against measurements. Against 4 measured apparent activation energies, of silanes with silica's OH and of water with Al–CH₃, with zero-point terms added, r²SCAN+rVV10 was off by 0.27 eV on average (31% of their mean size), and too low in 2. On the same structures the error was 0.26 eV (30%) in HSE06-D3(BJ), 0.28 eV (33%) in rev-vdW-DF2, 0.48 eV (56%) in RPBE. Of 5 differences over 0.3 eV between those cases, r²SCAN+rVV10 had the right sign in 3, and was off by 0.45 eV (55%) on average. One reference was measured in supercritical CO₂, and one is our slope through two measured rates. No barrier of a metal precursor, or on a nitride, was checked. As a rough test of energies, one molecule's ligand exchanges in r²SCAN+rVV10 released this share of a whole cycle's measured heat, which includes the film's condensation: 72% for Al₂O₃. RPBE has no dispersion term, so can put a state that dispersion binds, as it does a large adsorbed molecule, far too high. The methods' agreement is therefore also counted without it. A value “on a cluster” is a hybrid's on the slab, corrected to the named method on a cluster that is cut from it, and so isn't independent of that hybrid's."], "members": [{"member": "none", "r²SCAN+rVV10": -0.41, "CCSD(T) on a cluster": -0.41, "HSE06-D3(BJ)": -0.33, "rev-vdW-DF2": -0.36, "RPBE": -0.21, "ωB97M-V": -0.39}, {"member": "one H₂O from the gas, which passes the proton on", "note": "Its own record lists a doubt.", "r²SCAN+rVV10": -0.42, "HSE06-D3(BJ)": -0.34, "rev-vdW-DF2": -0.37, "RPBE": -0.24, "ωB97M-V": -0.4}], "agreement": {"margin": 0.03, "all methods but CCSD(T) on a cluster and RPBE": {"on_each_member's_sign": {"agree": 2, "disagree": 0}, "on_each_pair's_order": {"agree": 0, "disagree": 0, "too_close_to_tell": 1}}, "all methods": {"on_each_member's_sign": {"agree": 2, "disagree": 0}, "on_each_pair's_order": {"agree": 0, "disagree": 0, "too_close_to_tell": 1}}, "HSE06-D3(BJ) against r²SCAN+rVV10": {"on_each_member's_sign": {"agree": 2, "disagree": 0}, "on_each_pair's_order": {"agree": 0, "disagree": 0, "too_close_to_tell": 1}, "mean_difference": 0.08, "mean_absolute_difference_as_percent_of_the_mean_size": 19.3, "mean_absolute_difference_in_changes_between_members_as_percent_of_their_mean_size": null}, "rev-vdW-DF2 against r²SCAN+rVV10": {"on_each_member's_sign": {"agree": 2, "disagree": 0}, "on_each_pair's_order": {"agree": 0, "disagree": 0, "too_close_to_tell": 1}, "mean_difference": 0.05, "mean_absolute_difference_as_percent_of_the_mean_size": 12.0, "mean_absolute_difference_in_changes_between_members_as_percent_of_their_mean_size": null}, "ωB97M-V against r²SCAN+rVV10": {"on_each_member's_sign": {"agree": 2, "disagree": 0}, "on_each_pair's_order": {"agree": 0, "disagree": 0, "too_close_to_tell": 1}, "mean_difference": 0.02, "mean_absolute_difference_as_percent_of_the_mean_size": 4.8, "mean_absolute_difference_in_changes_between_members_as_percent_of_their_mean_size": null}, "RPBE against r²SCAN+rVV10": {"on_each_member's_sign": {"agree": 2, "disagree": 0}, "on_each_pair's_order": {"agree": 0, "disagree": 0, "too_close_to_tell": 1}, "mean_difference": 0.19, "mean_absolute_difference_as_percent_of_the_mean_size": 45.8, "mean_absolute_difference_in_changes_between_members_as_percent_of_their_mean_size": null}}}]}